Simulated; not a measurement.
{"formula": "CaAl2Te4", "space_group": "P4/nbm", "property": "band gap", "method": {"name": "HSE06, without phonons or spin–orbit coupling, but for the values that name the coupling", "program": "dft", "known_error": "In our tests on 150 semiconductors to which it gave 1 to 4 eV, HSE06 missed the measured gap by 0.3 eV on average, and was up to about 1 eV too narrow in ionic ones."}, "notes": ["HSE06's band edges were sought on its k-mesh, at points where the ground state's bands lie at or near their edges, and where its own levels pointed to a narrower gap. So a place that symmetry doesn't fix is usually taken from those bands, and is only rough.", "The change that spin–orbit coupling makes to the gap is from HSE06 made self-consistent with it.", "In our tests on 16 gaps under 4 eV, HSE06 with the coupling was 0.2 eV narrower than measured on average, and it can be 1 eV narrower in an ionic crystal.", "Coordinates of k are in the reciprocal axes of the conventional cell."], "values": {"band_gap_eV": 1.99, "gap_type": "indirect", "valence_top_at": "near k = (0.25, 0.25, 0)", "conduction_bottom_at": "Γ", "least_direct_gap_eV": 2.04, "least_direct_gap_at": "Γ", "band_gap_with_spin_orbit_eV": 1.83, "gap_type_with_spin_orbit": "direct, or nearly so", "least_direct_gap_with_spin_orbit_eV": 1.83}, "structure": {"origin_choice": 2, "cell": {"a": 8.08, "c": 6.703}, "sites": [["Ca", "2a", 0.25, 0.25, 0], ["Al", "2c", 0.75, 0.25, 0], ["Al", "2d", 0.75, 0.25, 0.5], ["Te", "8m", 0.0725, 0.9275, 0.2474]], "relaxed_in": "r²SCAN+rVV10", "starting_structure": "a calculated one, made by putting other elements into a structure from the Materials Project or the Crystallography Open Database and relaxing it with the learned potential PET-OMat"}, "ground_state": {"method": "r²SCAN+rVV10", "program": "dft", "energy_above_hull_meV_per_atom": 7, "band_gap_eV": 1.69, "band_gap_with_spin_orbit_eV": 1.57, "magnetic_order": "none"}, "notes_on_the_results": {"notes": ["At their nearest, the two edges' k-points lie 0.27 Å⁻¹ apart."]}, "run_times": {"this_property": ["HSE06 single point with band energies, 2 runs (14 atoms, bands at 2 k-points): 14 s (8 k-points) and 26 s (36 k-points) on 16 vCPUs.", "HSE06+SOC single point with band energies (14 atoms, 8 k-points, bands at 2 k-points): 77 s on 32 vCPUs (AMD EPYC).", "Together these used 52 vCPU-minutes."]}}